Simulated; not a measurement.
{"formula": "C6H10EuN3O11P2", "space_group": "C2/c", "property": "orbital make-up of the electronic states", "method": {"name": "r²SCAN+rVV10, with Löwdin's projections of the states", "program": "our DFT code", "known_error": "In our tests on 61 crystals, our DFT code and VASP agreed within 0.05 eV on a centre and 1 point on a share nine times in ten, but another choice of orbitals often changes a share by 10 to 60% of itself, and typically moves a centre by 0.1 eV, or by 0.3 for an early metal's d and 0.7 for a metal's p."}, "notes": ["Our DFT code projects the states on free atoms' orbitals, made orthogonal by Löwdin's method, and our own script averages over energy, so counts and shares are approximate.", "A shell's centre is the mean energy of the middle 80% of its filled states, over all its element's atoms, and its marks are the means around their 10% and 90% points. Its count includes its share of the bonds, so a formally empty shell has one too.", "What a shell has below the lowest energy that is counted, as in the 2s bands of N, O and F, is left out, so its count can be short.", "Energies are from the valence-band top, and states are counted down to −12 eV. A shell may have gaps between its marks, so its centre is a mean and needn't be a level. Weight in a distant band can pull a mark far out, and the centre too.", "The shares of the highest filled and the lowest empty state are means over any states that are degenerate with them. Those within 0.3 eV can differ, since a flatter band nearby can outweigh that state.", "The rest of the states lies in shells that aren't named, such as most elements' outer s, or in no orbital, as between the atoms. Most metals' empty p shells aren't projected on, so their neighbours' counts and shares take in part of that weight.", "The d shell of Eu is wide enough to take in part of the neighbours' states, so its weight in the filled states can be too high.", "These states are calculated without spin–orbit coupling, which would split Eu 4f.", "The remaining notes are on the crystal's structure and ground state.", "r²SCAN puts Eu's filled 4f levels too high, which narrows the gap of a compound of divalent Eu or closes it, and its volume can be 5% too small. It also binds trivalent Eu too weakly, by about 0.6 eV for each Eu atom beyond its usual error, in our test against measurement.", "Beside the open 4f shell of trivalent Ce, Eu or Yb, the gap in r²SCAN+rVV10 usually opens at the 4f levels, and was 4 to 8 times too narrow in our tests on five oxides.", "r²SCAN+rVV10 can choose the wrong magnetic order, or give one to a crystal that really has none."], "caution": "The crystal's structure or ground state is in some doubt; see the notes after the results.", "structure": {"cell": {"a": 13.621, "b": 10.702, "c": 9.959, "beta": 108.31}, "sites": [["Eu", "4e", 0, 0.1346, 0.25], ["C", "8f", 0.1416, 0.2377, 0.9236], ["C", "8f", 0.1796, 0.2555, 0.697], ["C", "8f", 0.1815, 0.2365, 0.0815], ["P", "8f", 0.1549, 0.0999, 0.6197], ["O", "4e", 0, 0.5371, 0.25], ["O", "8f", 0.0649, 0.3609, 0.3462], ["O", "8f", 0.0772, 0.0354, 0.6741], ["O", "8f", 0.1166, 0.2244, 0.1447], ["O", "8f", 0.1294, 0.1144, 0.4618], ["O", "8f", 0.2386, 0.4723, 0.3188], ["N", "4e", 0, 0.4223, 0.25], ["N", "8f", 0.2182, 0.2507, 0.8511], ["H", "8f", 0.0871, 0.3157, 0.8932], ["H", "8f", 0.0976, 0.1513, 0.89], ["H", "8f", 0.1084, 0.3103, 0.6644], ["H", "8f", 0.1822, 0.4353, 0.3476], ["H", "8f", 0.2364, 0.3027, 0.6583]], "relaxed_in": "r²SCAN+rVV10", "starting_structure": "a measured one from the Crystallography Open Database"}, "values": {"filled_shells": {"Eu 5d": {"electrons_per_atom": 1.2, "centre_eV": -3.98, "lower_mark_eV": -7.6, "upper_mark_eV": -1.3}, "Eu 4f": {"electrons_per_atom": 6.1, "centre_eV": -0.92, "lower_mark_eV": -1.8, "upper_mark_eV": -0.3}, "C 2p": {"electrons_per_atom": 2.6, "centre_eV": -5.24, "lower_mark_eV": -8.3, "upper_mark_eV": -1.9}, "P 3p": {"electrons_per_atom": 1.3, "centre_eV": -5.25, "lower_mark_eV": -8.1, "upper_mark_eV": -2.6}, "O 2p": {"electrons_per_atom": 4.8, "centre_eV": -3.03, "lower_mark_eV": -7.6, "upper_mark_eV": -0.8}, "N 2p": {"electrons_per_atom": 2.6, "centre_eV": -5.47, "lower_mark_eV": -8.6, "upper_mark_eV": -0.2}, "H 1s": {"electrons_per_atom": 0.6, "centre_eV": -5.23, "lower_mark_eV": -8.5, "upper_mark_eV": -2.0}}, "shares_within_0.3_eV_of_the_valence_band_top_percent": {"O 2p": 39, "N 2p": 26, "Eu 4f": 13, "C 2p": 11, "H 1s": 6, "P 3p": 1, "Eu 5d": 1, "the rest": 4}, "shares_within_0.3_eV_of_the_conduction_band_bottom_percent": {"Eu 4f": 88, "O 2p": 9, "the rest": 2}, "shares_of_the_highest_filled_state_percent": {"O 2p": 36, "N 2p": 30, "C 2p": 13, "H 1s": 8, "Eu 4f": 7, "P 3p": 1, "the rest": 5}, "shares_of_the_lowest_empty_state_percent": {"Eu 4f": 89, "O 2p": 9, "the rest": 2}}, "ground_state": {"method": "r²SCAN+rVV10", "program": "our DFT code", "energy_above_hull_meV_per_atom": 301, "magnetic_order": "antiferromagnetic"}, "notes_on_the_results": {"notes": ["The remaining notes are on the crystal's structure and ground state.", "Its Eu has a moment of about 6 μB, which marks it as trivalent, or nearly so. The real trivalent ion has no moment in its ground state, since its orbital moment, which is left out here, cancels its spin. r²SCAN+rVV10 also puts its one empty majority-spin 4f level at or just above the Fermi level, which closes any real gap or makes it far too narrow.", "In its magnetic order, a distortion strains the crystal by up to 0.6% and shifts atoms by up to 0.05 Å, which is averaged out in the structure that is given."]}, "run_times": {"this_property": ["Our DFT code, r²SCAN+rVV10 single point with density of states (132 atoms, 36 k-points, 140-point k-mesh for the density of states, spin-polarised): 26 min on 16 vCPUs (AMD EPYC)."]}}